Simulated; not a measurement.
{"material": "A free film of tetragonal (P4₂/nmc) ZrO2 with (001) faces, 6 layers of cations thick, at its crystal's own lattice, with 1 × (O replaced by NH) on each face of the cell", "series": ["A free film of tetragonal (P4₂/nmc) ZrO2 with (001) faces, 6 layers of cations thick, at its crystal's own lattice, with both faces ended alike. What changes is the ending.", "A free film of a compound in the phase tetragonal (P4₂/nmc) with (001) faces, 6 layers of cations thick, at its crystal's own lattice, with 1 × (O replaced by NH) on each face of the cell. What changes is the compound.", "A free film of ZrO2 with faces that come from the fluorite cube's {100}, 6 layers of cations thick, at its crystal's own lattice, with 1 × (O replaced by NH) on each face of the cell. What changes is the phase and its face.", "A free film of tetragonal (P4₂/nmc) ZrO2 with (001) faces, 6 layers of cations thick, at its crystal's own lattice, with n × (O replaced by NH) on each face of the cell. What changes is the number n."], "method": "Plane-wave PAW DFT in VASP 6.6.1, with static nuclei and a 600 eV cutoff, on a neutral periodic film of Zr12O22N2H2 with 14 Å of vacuum and a dipole correction. It was cut from the crystal's r²SCAN+rVV10 structure (indexed on a cell of 3.595, 3.595 and 5.204 Å at 90.0°, 90.0° and 90.0°), with a face of 5.084 × 5.084 Å at 90.0°. Energies are on a 2×2 k-mesh that is shifted off Γ. Levels are on a 2×2 one with Γ, which can miss a band's edge, and so are HSE06's energies, as differences from r²SCAN+rVV10's. One-shot HSE06 is HSE06's energy and levels on r²SCAN+rVV10's orbitals, without self-consistency. There is no vibrational energy, substrate or electrode. The learned potential PET-MAD, with an electrostatic term of ours, relaxed 429 arrangements of a face on 1 cut of the crystal, with the inside held, and then 12 whole films. It also relaxed 2 starts made from the forms that like films take at another thickness or strain, in a smaller cell or in a like compound. With steps from PET-MAD, r²SCAN+rVV10 relaxed 1 structure. No larger cell was searched, and no other phase unless this film or a like one fell into it. Every atom was free, with no symmetry. The other functionals' values are single points on that structure and on its crystal's. By our own marks, a film keeps its phase if at most a twentieth of its middle layers' bonds break, as few are new, and as vectors they lie within 0.3 Å of the crystal's on average, and keep 40% of the differences between their lengths. A bond that moves by over 1.2 Å counts as broken.", "known_errors": ["We have no measured energy for this sort of ending.", "The crystals' ionisation energies in HSE06, one-shot or self-consistent, against 9 from photoemission on oxides and GaN: 7% off on average (our mark is 10%), and 3 are too large in size; the changes between them are 71% off (mark 50%), and 24 of 27 go the right way. This missed our marks.", "A search with twice the effort, from another seed, found a lower form, by over 0.02 J/m², in 3 of 34 films with an ending or moved ions that keep their phase. The largest gain was 0.09 J/m², or 8% of their mean surface energy.", "The records give the forms so found, but a film with no such start may have missed as much.", "With hydrogen on the faces, the levels depend on which of several nearly tied arrangements is lowest. In 33 of our first 94 watered films with several forms, those within 0.1 eV of each other differed by over 0.5 eV in the vacuum's step, and by up to 1.9 eV, or 30% of an ionisation energy.", "In PBEsol, Quantum ESPRESSO's energies for each area differ from VASP's by 1.1% on average, in 82 of our bare films.", "On average over the 319 of our bare ZrO2 films that had both, one-shot HSE06 differs from self-consistent HSE06 by 0.2% in the energy for each area, +0.05 eV (+0.6%) in the ionisation energy and +0.12 eV (+2.4%) in the gap."], "doubts": ["Some of these results are doubtful; see the notes after them."], "thickness_at_the_crystal's_density_nm": 1.56, "r²SCAN+rVV10_phase": "Of the 48 bonds that its middle has as cut, it has broken 0, and it has made 0 new. As vectors they lie 0.04 Å from the crystal's, and have 113% of the differences between their lengths. The coordination there is 6.3. So it keeps its phase.", "energies": {"about": "The film's energy over that of its crystal and the gases, for the area of its two faces, so it's their mean. The cell takes up 2 NH3 and gives off 2 H2O, as free molecules at 0 K.", "surface_energy_J_per_m2": {"r²SCAN+rVV10": 2.318, "r²SCAN": 2.08, "PBEsol": 1.993, "LDA": 2.279, "one-shot HSE06": 1.917, "HSE06": 1.923, "spread_as_percent_of_the_main_value": 17}, "the_compound's_usual_phase": "monoclinic (P2₁/c)", "the_film's_energy_over_that_phase's_crystal_and_the_gases_meV_per_cation": {"r²SCAN+rVV10": 684.1, "r²SCAN": 638.9, "PBEsol": 614.4, "LDA": 667.4, "one-shot HSE06": 612.0, "HSE06": 612.4}, "its_own_crystal's_part_of_that_meV_per_cation": {"r²SCAN+rVV10": 60.9, "r²SCAN": 79.8, "PBEsol": 78.7, "LDA": 54.7, "one-shot HSE06": 96.6, "HSE06": 95.3}, "coverage": "3.87 × (O replaced by NH) per nm²", "energy_of_the_change_from_the_bare_film_eV": {"for": "each (O replaced by NH)", "r²SCAN+rVV10": 1.08, "r²SCAN": 1.121, "PBEsol": 1.031, "LDA": 0.992, "one-shot HSE06": 1.045, "HSE06": 1.049, "methods_agree_on_the_sign": "yes"}}, "r²SCAN+rVV10_stress": {"about": "The film's stress beyond its crystal's, as the mean of its two faces. It's positive where a face would shrink, and x is along the cell's first axis.", "surface_stress_N_per_m": {"xx": 1.17, "yy": 1.17, "xy": -5.07}}, "levels_eV": {"the_top's_vacuum_over_the_bottom's": {"r²SCAN+rVV10": 0.0, "r²SCAN": 0.0, "PBEsol": 0.0, "LDA": 0.0, "HSE06": 0.0}, "about_the_edges": "Against the vacuum beside each face. The film's own edges are its last filled and first empty levels, wherever in the film they lie. The crystal's edges are those of the bulk, placed by the mean potential at the middle layers' cations, so they leave out surface states and confinement.", "the_film's_own_edges": {"r²SCAN+rVV10": {"top": {"ionisation_energy": 5.75, "electron_affinity": 2.72}, "bottom": {"ionisation_energy": 5.76, "electron_affinity": 2.72}, "gap": 3.03}, "one-shot HSE06": {"top": {"ionisation_energy": 6.31, "electron_affinity": 2.3}, "bottom": {"ionisation_energy": 6.32, "electron_affinity": 2.31}, "gap": 4.01}, "HSE06": {"top": {"ionisation_energy": 6.29, "electron_affinity": 2.36}, "bottom": {"ionisation_energy": 6.29, "electron_affinity": 2.37}, "gap": 3.92}}, "the_crystal's_edges": {"r²SCAN+rVV10": {"top": {"ionisation_energy": 7.13, "electron_affinity": 2.55}, "bottom": {"ionisation_energy": 7.13, "electron_affinity": 2.55}, "gap": 4.58}, "one-shot HSE06": {"top": {"ionisation_energy": 7.86, "electron_affinity": 2.05}, "bottom": {"ionisation_energy": 7.86, "electron_affinity": 2.06}, "gap": 5.8}, "HSE06": {"top": {"ionisation_energy": 7.86, "electron_affinity": 2.15}, "bottom": {"ionisation_energy": 7.87, "electron_affinity": 2.16}, "gap": 5.71}}, "change_in_the_crystal's_ionisation_energy_from_the_bare_film_as_the_faces'_mean": {"r²SCAN+rVV10": -0.99, "one-shot HSE06": -0.98, "HSE06": -0.99, "methods_agree_on_the_sign": "yes"}}, "r²SCAN+rVV10_structure": {"about": "Coordinations are Hoppe's effective ones, with their weighted bond lengths. An anion's charge is Bader's, with its hydrogens'. A face's anions are those down to 1.2 Å under its outer layer of cations.", "space_group_within_0.05_A": "P2/c", "its_cut_leaves_two_like_faces": true, "the_crystal": {"coordination": 6.7, "bond_A": 2.156, "bader_charge_e": 2.69, "anions": ["8 O on 4 cations at 2.23 Å, -1.34 e"]}, "layers_of_cations_from_the_top": {"coordination": [4.8, 6.0, 6.3, 6.3, 6.0, 4.8], "bond_A": [2.081, 2.128, 2.142, 2.142, 2.128, 2.081], "bader_charge_e": [2.56, 2.67, 2.68, 2.68, 2.67, 2.56]}, "spacings_between_them_A": [2.616, 2.619, 2.614, 2.62, 2.616], "their_changes_from_the_crystal's_percent": [0.5, 0.7, 0.5, 0.7, 0.5], "each_face's_anions_and_any_foreign_ones_inside": {"top": ["1 NH on 2 cations at 2.13 Å, -1.18 e", "1 O on 2 cations at 2.01 Å, -1.27 e", "2 O on 4 cations at 2.24 Å, -1.34 e"], "bottom": ["1 NH on 2 cations at 2.13 Å, -1.18 e", "1 O on 2 cations at 2.01 Å, -1.27 e", "2 O on 4 cations at 2.24 Å, -1.34 e"]}, "cell_A": [[5.084, 0.0, 0.0], [0.0, 5.084, 0.0], [0.0, 0.0, 31.3]], "fractional_positions": {"H": "0.2422 0.7555 0.7765; 0.2437 0.2571 0.2235", "N": "0.2423 0.7555 0.7439; 0.2438 0.2570 0.2561", "O": "0.7425 0.2556 0.7399; 0.7425 0.7555 0.6788; 0.2427 0.2554 0.6787; 0.2423 0.7556 0.6580; 0.7425 0.2556 0.6559; 0.7415 0.7566 0.5934; 0.2416 0.2566 0.5933; 0.2415 0.7567 0.5745; 0.7417 0.2569 0.5736; 0.7418 0.7575 0.5095; 0.2418 0.2575 0.5091; 0.2419 0.7575 0.4909; 0.7419 0.2575 0.4905; 0.7421 0.7572 0.4264; 0.2423 0.2574 0.4255; 0.2424 0.7574 0.4068; 0.7425 0.2573 0.4066; 0.7436 0.7570 0.3441; 0.2436 0.2572 0.3420; 0.2438 0.7570 0.3213; 0.7438 0.2568 0.3212; 0.7437 0.7570 0.2601", "Zr": "0.4966 0.5014 0.7090; 0.9883 0.0098 0.7090; 0.4898 0.0051 0.6255; 0.9930 0.5081 0.6254; 0.9921 0.0075 0.5418; 0.4920 0.5070 0.5418; 0.9922 0.5075 0.4582; 0.4921 0.0070 0.4582; 0.4913 0.5064 0.3746; 0.9945 0.0095 0.3745; 0.9896 0.5112 0.2910; 0.4979 0.0028 0.2910"}}, "notes_on_the_results": {"doubts": ["The bare film that its change counts from is only metastable, 0.03 J/m² over one that has left the phase, in r²SCAN+rVV10."]}, "run_times": ["a crystal's r²SCAN+rVV10 relaxation in VASP, with steps from PET-MAD, 2 runs (12 atoms): 274 to 305 s each on 16 vCPUs (AMD EPYC).", "a search of the faces with the learned potential PET-MAD, 5 runs (36 to 38 atoms): 98 to 293 s each on 16 vCPUs (AMD EPYC, Intel Xeon).", "a film's r²SCAN+rVV10 relaxation in VASP, with steps from PET-MAD, 3 runs (36 to 38 atoms): 565 to 1,319 s each on 16 vCPUs (AMD EPYC, Intel Xeon).", "relaxations with the learned potential PET-MAD, 5 runs (36 to 38 atoms): 35 to 69 s each on 8 vCPUs (AMD EPYC, Intel Xeon).", "a film's single points in VASP, in r²SCAN+rVV10, r²SCAN, PBEsol and the LDA, with Bader's charges by critic2, 2 runs (36 to 38 atoms): 641 to 752 s each on 16 vCPUs (AMD EPYC, Intel Xeon).", "a film's one-shot HSE06 single point in VASP, after one in r²SCAN+rVV10, 2 runs (36 to 38 atoms): 395 to 607 s each on 16 vCPUs (Intel Xeon).", "a film's HSE06 single point in VASP, after one in r²SCAN+rVV10, 2 runs (36 to 38 atoms): 1,637 to 2,101 s each on 32 vCPUs (AMD EPYC).", "a crystal's single points in VASP, in r²SCAN+rVV10, r²SCAN, PBEsol and the LDA, with Bader's charges by critic2 (12 atoms): 151 s on 8 vCPUs (AMD EPYC).", "a crystal's one-shot HSE06 single point in VASP, after one in r²SCAN+rVV10, 3 runs (12 atoms): 97 to 197 s each on 8 vCPUs (AMD EPYC).", "a crystal's HSE06 single point in VASP, after one in r²SCAN+rVV10 (12 atoms): 714 s on 16 vCPUs (AMD EPYC).", "a crystal's single points in VASP, in r²SCAN+rVV10, r²SCAN, PBEsol and the LDA, with Bader's charges by critic2, 2 runs (12 atoms): 155 to 179 s each on 16 vCPUs (AMD EPYC).", "a crystal's HSE06 single point in VASP, after one in r²SCAN+rVV10, 2 runs (12 atoms): 952 to 1,148 s each on 32 vCPUs (AMD EPYC).", "a molecule's r²SCAN+rVV10 relaxation in VASP, and its single points in the other functionals, 2 runs (3 to 4 atoms): 344 to 457 s each on 16 vCPUs (AMD EPYC, Intel Xeon)."]}